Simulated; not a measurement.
{"formula": "Ba4PS2", "space_group": "Cmcm", "property": "band gap", "method": {"name": "HSE06, without phonons or spin–orbit coupling", "program": "dft", "known_error": "We have no test on such magnets, and in our tests on 44 magnetic insulators of 3d metals HSE06 missed the measured gap by 0.7 eV on average."}, "notes": ["HSE06's band edges were sought on its k-mesh, at points where the ground state's bands lie at or near their edges, and where its own levels pointed to a narrower gap. So a place that symmetry doesn't fix is usually taken from those bands, and is only rough.", "Coordinates of k are in the reciprocal axes of the conventional cell.", "The remaining notes are on the crystal's structure and ground state.", "r²SCAN+rVV10 can choose the wrong magnetic order, or give one to a crystal that really has none."], "structure": {"cell": {"a": 4.527, "b": 14.703, "c": 15.005}, "sites": [["Ba", "4a", 0, 0, 0], ["Ba", "4c", 0, 0.4573, 0.25], ["Ba", "8f", 0, 0.2754, 0.6275], ["P", "4c", 0, 0.1155, 0.25], ["S", "8f", 0, 0.3655, 0.0585]], "relaxed_in": "r²SCAN+rVV10", "starting_structure": "a calculated one from the Alexandria database"}, "values": {"band_gap_eV": 0.26, "gap_type": "indirect", "valence_top_at": "near k = (0.11, 1, 0.5)", "conduction_bottom_at": "zone-boundary point k = (0, 1, 0.5)", "least_direct_gap_eV": 0.3, "least_direct_gap_at": "zone-boundary point k = (0, 1, 0.5)"}, "ground_state": {"method": "r²SCAN+rVV10", "program": "dft", "energy_above_hull_meV_per_atom": 76, "band_gap_eV": 0.09, "magnetic_order": "antiferromagnetic"}, "notes_on_the_results": {"notes": ["At their nearest, the two edges' k-points lie 0.15 Å⁻¹ apart.", "The remaining notes are on the crystal's structure and ground state.", "Each spin is spread over several atoms or lies between them. The spin density's absolute value adds up to 0.86 μB per formula unit, and the moments within atomic spheres, without their signs, to 0.16. The state that counts as parallel spins has a net moment of 0.97 μB per formula unit. DFT often gives a metal weak moments that the real one lacks, so this one's may not be real."]}, "run_times": {"this_property": ["HSE06 single point with band energies, 3 runs (14 atoms, 12 k-points, spin-polarised): from 81 s to 5.5 min (both of those: bands at 4 k-points) on 16 vCPUs (Intel Xeon), summing to 9.8 min."]}}